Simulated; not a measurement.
{"material": "amorphous SiO₂/largely crystalline HfO₂ with an oxide layer of U, at 3.6×10¹⁴ cations/cm²", "family": "thinner and thicker dipole layers between amorphous silica and largely crystalline hafnia", "design": {"dopant": "U", "codopant": null, "share": 50, "cations": 4}, "added_cations_1e14_per_cm2": {"U": 3.63}, "method": "Learned potentials made this structure. NEP89 quenched the two films, and PET-MAD relaxed them, and then, with every mass set to 25 u, melted the middle of the stack at 5000 K, held it at 3200 K for 4.5 ps, cooled it to 1400 K in 9 ps and then to 100 K, and relaxed it. r²SCAN at 500 eV (PAW, Γ point, dipole correction) then relaxed it for up to 12 steps, towards 0.12 eV/Å. Atoms tagged 0 stayed where the potentials put them, and those tagged 2 moved as one body. The undoped stacks' and crystalline oxides' values were calculated beforehand in the DFT code, with the same PAW files. A threshold shift is the vacuum step of a blank, which is the same stack with a layer of HfO₂, less this stack's. The blank's layer has as many cations as this one. What HSE06 adds to the blank is taken from a blank with eight. No cell was tested for whether bonds still join the silica to the hafnia.", "check_against_measurements": "At this dose the method failed its check. With La, Al and Y, mean shifts from the blank were 0.165 V off, where predicting no shift gives 0.166, though the three came out in the measured order. From the stack with no layer, which wasn't the check's zero, they were 0.05 V off. The measured values were interpolated or scaled from other doses, and the other elements and quantities are unchecked at this one. No measured shift was compared for U.", "limits": "There is no silicon channel, gate metal or fixed charge, and the layer was put at the interface by hand. The potentials have no explicit long-range electrostatics. PET-MAD's energies favour large dipoles more than r²SCAN's do, so it probably exaggerates differences between layers. The slab's free faces can set its gap. The melt's height is fixed by an assumed volume for each oxide, which the added thickness mostly repeats.", "note": "This is one small glass. Its step scatters from glass to glass by 0.6 to 1.2 V, depending on the layer, so only the mean of many is a prediction. A state's shares are as the DFT code divides it among the atoms, and another division would give other shares.", "zero_of_the_shifts": "The blank only adds HfO₂ to HfO₂, which should shift nothing, yet its vacuum step lies 0.21 ± 0.05 V from that of the stack with no layer, for an unknown cause. So the zero of these shifts is unsure by about that much, and those from the blank were mostly more negative than the measured ones.", "threshold_shift_of_all_cells_V": {"mean": -0.295, "standard_error": 0.068, "cells": 122, "mean_from_the_stack_with_no_layer": -0.094}, "r2SCAN": {"vacuum_step_hafnia_less_silica_eV": -2.192, "slab_gap_eV": 0.738, "highest_filled_state_shares": {"O": 0.95, "Si": 0.05, "Hf": 0.0, "U": 0.0}, "lowest_empty_state_shares": {"O": 0.09, "Si": 0.0, "Hf": 0.0, "U": 0.9}, "threshold_shift_V": 0.921, "largest_force_left_eV_per_angstrom": 0.092, "dopants": {"U": {"effective_coordination_number": 3.89, "oxygen_bond_angstrom": 1.972, "share_of_its_oxygens_on_Si": 0.16, "share_of_its_oxygens_on_Hf": 0.63}}, "Si_O_Si_bridges": 46, "oxygens_on_one_Si": 5, "O_O_bonds": 0}, "structure_from_the_learned_potentials": {"cell_angstrom": [10.5, 10.5, 29.0], "elements": "O Si O O O Si Si Si Si O O Si O O O O Si O O O O O O Si O Si O O O O O Si O O O O Si O O Si O O Si O Si Si O O O Si Si Si Si O Si Si O Si O O O Si Si O O O O O O O O O O Hf O O O Hf Hf Hf O O O Hf O O O O Hf Hf Hf Hf O Hf Hf O O O O O Hf Hf O O O Hf Hf Hf O O O O O O O Hf O O O O O O O Hf O O Hf Hf Hf O O Hf O O O O Hf O O O O O O Hf O O O O U O O O O O O U O O U U", "tags": "1001110111111100000110001101011101111010101110000101000111010000011100012222111221212111111121221122212122212222111211122112121221112211221122121111111111111111", "positions_angstrom": [[0.492, 4.426, 17.683], [4.524, 10.298, 6.072], [1.972, 4.996, 6.618], [3.304, 0.009, 10.089], [2.15, 4.843, 11.159], [4.168, 2.77, 12.279], [3.104, 3.962, 7.188], [9.309, 7.341, 12.294], [5.851, 9.188, 11.363], [0.964, 8.538, 10.422], [8.6, 6.346, 13.314], [0.744, 9.206, 11.882], [3.237, 1.467, 12.312], [7.406, 3.474, 10.879], [4.598, 0.019, 7.71], [3.506, 0.895, 5.409], [0.924, 6.164, 7.084], [7.426, 4.479, 6.465], [9.435, 8.549, 8.782], [0.268, 7.965, 12.942], [6.922, 10.333, 11.431], [1.912, 10.171, 7.014], [0.801, 6.593, 8.653], [9.848, 1.529, 6.416], [10.3, 10.462, 11.902], [6.84, 3.627, 12.386], [3.828, 8.836, 5.848], [8.417, 0.942, 12.933], [4.62, 3.964, 6.521], [3.724, 9.479, 17.756], [4.446, 5.972, 10.641], [10.437, 7.566, 9.629], [3.237, 8.404, 8.367], [5.698, 2.526, 12.719], [6.166, 5.119, 12.504], [3.456, 3.855, 13.234], [3.341, 10.48, 11.722], [7.57, 10.186, 7.666], [8.023, 3.44, 13.468], [2.565, 8.672, 6.892], [2.172, 9.638, 12.423], [9.697, 3.078, 6.823], [8.36, 1.963, 14.131], [6.065, 7.688, 11.965], [5.889, 6.234, 11.337], [2.15, 1.126, 6.292], [9.974, 0.565, 7.73], [9.91, 5.659, 6.7], [6.497, 2.114, 7.052], [3.51, 4.701, 10.245], [7.138, 0.727, 6.482], [8.598, 10.382, 11.638], [8.919, 4.444, 7.171], [8.658, 4.427, 8.79], [4.135, 9.626, 8.995], [7.331, 4.528, 9.663], [5.368, 8.979, 9.805], [2.177, 4.771, 12.805], [6.092, 4.233, 8.668], [4.634, 9.737, 12.264], [2.488, 2.455, 7.188], [8.942, 10.105, 8.548], [6.124, 3.7, 7.124], [1.508, 7.546, 6.41], [8.492, 1.073, 5.637], [7.052, 6.011, 10.23], [8.8, 0.255, 10.005], [8.566, 8.717, 11.975], [3.309, 4.565, 8.654], [6.03, 0.002, 5.536], [0.724, 1.404, 5.559], [4.228, 3.336, 10.754], [3.597, 2.896, 21.773], [5.347, 4.013, 22.054], [0.101, 5.423, 21.572], [5.341, 5.384, 23.523], [4.221, 1.026, 15.07], [8.997, 8.437, 17.538], [0.042, 5.44, 19.34], [7.1, 1.43, 23.164], [7.098, 0.173, 21.582], [1.875, 1.446, 19.688], [1.846, 0.133, 23.536], [6.876, 10.428, 19.432], [7.095, 8.147, 21.765], [5.224, 9.472, 19.98], [5.781, 7.802, 15.59], [8.779, 10.023, 19.966], [7.347, 5.183, 19.193], [5.357, 2.797, 18.369], [1.718, 2.868, 18.234], [0.292, 3.865, 15.405], [3.586, 5.424, 21.573], [8.442, 1.795, 16.997], [8.851, 4.011, 22.057], [8.844, 5.386, 23.524], [1.457, 0.084, 17.279], [10.209, 1.936, 18.33], [8.853, 0.134, 23.534], [5.348, 0.134, 23.537], [5.345, 9.264, 22.064], [3.455, 5.407, 19.481], [3.594, 0.172, 21.58], [7.345, 1.656, 15.349], [0.1, 2.896, 21.775], [3.591, 6.675, 23.158], [1.848, 4.014, 22.061], [0.153, 0.213, 19.36], [0.099, 0.174, 21.576], [0.094, 8.148, 21.768], [5.351, 2.576, 23.584], [1.84, 7.827, 23.588], [1.78, 4.182, 19.948], [7.247, 3.551, 18.032], [0.935, 5.832, 15.402], [3.599, 1.427, 23.164], [3.678, 1.599, 17.807], [0.874, 4.124, 13.503], [5.425, 4.382, 19.828], [1.85, 2.576, 23.591], [5.346, 7.824, 23.586], [2.622, 9.165, 14.94], [9.018, 10.397, 17.224], [7.093, 6.677, 23.153], [0.045, 8.74, 18.774], [7.09, 5.422, 21.568], [3.613, 0.289, 19.484], [8.846, 9.264, 22.06], [0.1, 1.425, 23.164], [8.939, 6.557, 18.759], [5.261, 1.556, 19.877], [1.926, 8.321, 18.082], [7.102, 2.898, 21.77], [8.841, 7.826, 23.585], [6.14, 4.74, 15.18], [1.792, 6.626, 19.187], [1.844, 9.264, 22.061], [3.593, 8.147, 21.774], [3.598, 4.039, 18.068], [8.944, 4.565, 15.852], [1.844, 5.384, 23.534], [8.849, 2.577, 23.591], [2.043, 9.451, 19.889], [0.094, 6.678, 23.158], [6.697, 1.159, 17.877], [8.971, 4.255, 19.959], [3.125, 7.143, 16.761], [8.591, 7.392, 15.824], [7.504, 5.903, 15.208], [1.74, 2.606, 16.183], [4.583, 7.051, 19.087], [7.038, 8.77, 18.148], [9.722, 2.121, 15.102], [9.722, 6.702, 10.828], [0.609, 8.161, 16.488], [5.198, 7.728, 17.349], [2.546, 6.272, 13.374], [6.569, 6.108, 17.51], [2.803, 0.598, 16.029], [1.756, 7.432, 14.899]]}, "structure_after_r2SCAN": {"cell_angstrom": [10.5, 10.5, 29.0], "elements": "O Si O O O Si Si Si Si O O Si O O O O Si O O O O O O Si O Si O O O O O Si O O O O Si O O Si O O Si O Si Si O O O Si Si Si Si O Si Si O Si O O O Si Si O O O O O O O O O O Hf O O O Hf Hf Hf O O O Hf O O O O Hf Hf Hf Hf O Hf Hf O O O O O Hf Hf O O O Hf Hf Hf O O O O O O O Hf O O O O O O O Hf O O Hf Hf Hf O O Hf O O O O Hf O O O O O O Hf O O O O U O O O O O O U O O U U", "tags": "1001110111111100000110001101011101111010101110000101000111010000011100012222111221212111111121221122212122212222111211122112121221112211221122121111111111111111", "positions_angstrom": [[0.583, 4.901, 17.502], [4.524, 10.298, 6.072], [1.972, 4.996, 6.618], [3.314, 0.03, 10.092], [2.205, 5.014, 11.149], [4.165, 2.841, 12.293], [3.104, 3.962, 7.188], [9.346, 7.405, 12.276], [5.879, 9.25, 11.363], [0.988, 8.57, 10.371], [8.652, 6.421, 13.326], [0.781, 9.269, 11.804], [3.258, 1.509, 12.337], [7.368, 3.512, 10.874], [4.598, 0.019, 7.71], [3.506, 0.895, 5.409], [0.924, 6.164, 7.084], [7.426, 4.479, 6.465], [9.435, 8.549, 8.782], [0.314, 8.034, 12.89], [6.949, 10.389, 11.48], [1.912, 10.171, 7.014], [0.801, 6.593, 8.653], [9.848, 1.529, 6.416], [10.349, 10.525, 11.869], [6.835, 3.714, 12.38], [3.828, 8.836, 5.848], [8.5, 1.061, 12.884], [4.62, 3.964, 6.521], [3.773, 9.887, 17.538], [4.501, 6.035, 10.582], [10.45, 7.581, 9.608], [3.237, 8.404, 8.367], [5.693, 2.628, 12.756], [6.177, 5.212, 12.497], [3.44, 3.939, 13.232], [3.372, 10.526, 11.717], [7.57, 10.186, 7.666], [8.07, 3.58, 13.407], [2.565, 8.672, 6.892], [2.21, 9.64, 12.391], [9.697, 3.078, 6.823], [8.492, 2.118, 14.047], [6.105, 7.744, 11.948], [5.927, 6.301, 11.296], [2.15, 1.126, 6.292], [9.974, 0.565, 7.73], [9.91, 5.659, 6.7], [6.497, 2.114, 7.052], [3.541, 4.772, 10.221], [7.138, 0.727, 6.482], [8.63, 10.448, 11.626], [8.919, 4.444, 7.171], [8.658, 4.427, 8.79], [4.135, 9.626, 8.995], [7.328, 4.55, 9.645], [5.388, 9.024, 9.814], [2.243, 4.949, 12.78], [6.092, 4.233, 8.668], [4.662, 9.791, 12.273], [2.488, 2.455, 7.188], [8.942, 10.105, 8.548], [6.124, 3.7, 7.124], [1.508, 7.546, 6.41], [8.492, 1.073, 5.637], [7.096, 6.048, 10.207], [8.803, 0.265, 9.997], [8.608, 8.786, 12.005], [3.309, 4.565, 8.654], [6.03, 0.002, 5.536], [0.724, 1.404, 5.559], [4.213, 3.399, 10.773], [3.638, 3.357, 21.594], [5.388, 4.474, 21.875], [0.141, 5.884, 21.393], [5.381, 5.845, 23.344], [4.34, 1.354, 15.004], [9.083, 8.845, 17.344], [0.084, 5.9, 19.158], [7.141, 1.891, 22.985], [7.139, 0.634, 21.403], [1.903, 1.855, 19.491], [1.887, 0.594, 23.357], [6.967, 10.824, 19.226], [7.135, 8.608, 21.586], [5.29, 9.92, 19.782], [5.785, 7.961, 15.367], [8.825, 10.364, 19.83], [7.376, 5.64, 19.088], [5.383, 3.234, 18.241], [1.776, 3.308, 18.101], [0.306, 4.176, 15.325], [3.626, 5.885, 21.394], [8.481, 2.384, 16.895], [8.892, 4.472, 21.878], [8.885, 5.847, 23.345], [1.48, 0.448, 17.106], [10.276, 2.444, 18.16], [8.893, 0.595, 23.355], [5.388, 0.595, 23.358], [5.386, 9.725, 21.885], [3.496, 5.849, 19.313], [3.635, 0.633, 21.401], [7.489, 1.841, 15.283], [0.14, 3.358, 21.596], [3.632, 7.136, 22.979], [1.889, 4.475, 21.882], [0.144, 0.636, 19.109], [0.14, 0.635, 21.397], [0.134, 8.609, 21.589], [5.392, 3.038, 23.404], [1.881, 8.288, 23.408], [1.818, 4.632, 19.776], [7.272, 3.996, 17.959], [0.763, 6.24, 15.183], [3.64, 1.888, 22.985], [3.728, 1.998, 17.628], [0.89, 4.397, 13.442], [5.443, 4.857, 19.675], [1.891, 3.037, 23.412], [5.386, 8.285, 23.407], [2.678, 9.495, 14.91], [9.111, 10.871, 17.321], [7.133, 7.138, 22.974], [0.088, 9.109, 18.617], [7.131, 5.884, 21.389], [3.662, 0.713, 19.318], [8.886, 9.726, 21.881], [0.14, 1.886, 22.985], [8.955, 7.005, 18.572], [5.252, 2.025, 19.738], [1.96, 8.743, 17.91], [7.142, 3.358, 21.591], [8.882, 8.287, 23.406], [6.198, 4.876, 15.2], [1.838, 7.062, 19.014], [1.884, 9.726, 21.882], [3.634, 8.608, 21.595], [3.637, 4.463, 17.917], [8.884, 4.56, 15.924], [1.885, 5.846, 23.355], [8.89, 3.038, 23.412], [2.093, 9.874, 19.686], [0.134, 7.139, 22.978], [6.759, 1.636, 17.77], [9.019, 4.726, 19.785], [3.15, 7.485, 16.587], [8.574, 7.574, 15.755], [7.516, 6.078, 15.166], [1.81, 2.982, 16.045], [4.605, 7.511, 18.882], [7.063, 9.177, 17.887], [9.861, 2.368, 14.965], [9.743, 6.745, 10.833], [0.599, 8.529, 16.315], [5.235, 8.136, 17.135], [2.677, 6.428, 13.405], [6.536, 6.484, 17.358], [2.859, 0.98, 15.882], [1.795, 7.737, 14.754]]}, "run_times": ["melt and quench of 2 cells with the learned potential PET-MAD, 64 runs (160 atoms): 1,976 to 4,891 s each on 4 vCPUs (AMD EPYC, Intel Xeon).", "r²SCAN relaxation, 128 runs (160 atoms): 357 to 4,882 s each on 16 vCPUs (AMD EPYC, Intel Xeon).", "HSE06 single point, 4 runs (160 atoms): 571 to 777 s each on 16 vCPUs (AMD EPYC)."]}